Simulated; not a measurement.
{"formula": "AuSnS2", "space_group": "R-3m", "property": "optical response and colour of a metal", "method": {"name": "r²SCAN+rVV10", "program": "dft", "known_error": "In our tests on 21 metals, its reflectance near 633 nm missed the measured one by 4 percentage points in the median, but by 19 to 28 in copper, TiN and AuAl₂, and in an earlier test by 38 in VN."}, "notes": ["The spectrum is that of independent particles, without local fields or spin–orbit coupling. The free electrons' damping isn't calculated, but taken as 0.1 eV. The transitions between bands are smeared by 0.1 eV, and their lifetimes, which would smooth peaks and dips, are left out.", "A reflectance is a flat surface's at normal incidence, and the colour is that of its mirror reflection in daylight. They and ε are means over polarisations. The film is free-standing and has that mean ε, and the sunlight is AM1.5G. The sphere is far smaller than the wavelength, and a value for a range is a mean over photon energy. The dip is the lowest clear local minimum from 390 to 750 nm, and its place is only rough.", "r²SCAN+rVV10 puts the filled d bands of Au too high, so any transitions from them begin too low, in a true metal by some tenths of an eV.", "The lowest plasmon is taken as the first energy at which ε₁ rises through zero with an ε₂ under 2, or under 5 if that zero is sharp. The strongest peak of energy loss can lie far higher."], "values": {"unscreened_plasma_energy_of_free_electrons_eV": 3.4, "least_unscreened_plasma_energy_over_polarisations_eV": 2.81, "polarisation_of_plasmon_and_onset": "along c", "lowest_plasmon_eV": 1.31, "interband_onset_eV": 1.86, "width_of_clear_window_above_plasmon_eV": 0.54, "reflectance_percent": {"450 nm": 24, "550 nm": 29, "633 nm": 31, "650 nm": 30}, "permittivity_at_633_nm": {"ε1": 11, "ε2": 4.6}, "dip_in_reflectance": {"wavelength_nm": 470, "reflectance_percent": 23}, "interband_ε2": {"0.5 eV": 0.0, "0.75 eV": 0.0, "1 eV": 0.0, "1.25 eV": 0.0, "1.5 eV": 0.02, "2 eV": 5.5, "3 eV": 4.2, "5 eV": 12}, "colour_CIELAB": {"L*": 61, "a*": 1, "b*": 7, "C*": 7}, "sunlight_absorbed_by_an_opaque_piece_percent": 68, "daylight_through_a_10_nm_film_percent": 53, "width_of_hyperbolic_range_eV": 0.24, "absorption_of_a_small_sphere_in_water_um2_per_um3": {"400 to 700 nm": 8.4, "700 to 1350 nm": 6.6}, "mean_interband_ε2_from_800_to_2500_nm": 0.0}, "structure": {"cell": {"a": 3.994, "c": 22.044}, "sites": [["Au", "3a", 0, 0, 0], ["Sn", "3b", 0, 0, 0.5], ["S", "6c", 0, 0, 0.1023]], "relaxed_in": "r²SCAN+rVV10", "starting_structure": "a calculated one from the Alexandria database"}, "ground_state": {"method": "r²SCAN+rVV10", "program": "dft", "energy_above_hull_meV_per_atom": 174, "magnetic_order": "none"}, "notes_on_the_results": {"notes": ["The free electrons' plasma energy is 3.40 eV (2.8 across c and 4.3 along c). The plasmon is given for light polarised along c, where the crystal conducts best. With the transitions between bands, the lowest plasmon lies at 1.31 eV, where that polarisation's ε₁ rises through zero and ε₂, with the free electrons' part, is 0.82. By axis, the lowest plasmons are: 0.97 eV across c and 1.31 eV along c.", "Up to 8 eV, the mean ε₂ of the transitions between bands has local peaks of 6.3 at 2.2 eV and 13 at 4.5 eV. For light polarised along c, the ε₂ of the transitions between bands first reaches 1 at 1.86 eV. It stays under 1 from the plasmon up to 1.86 eV, which is a clear window of 0.54 eV.", "At 633 nm, depending on the polarisation, it reflects 32% across c and 29% along c, a contrast of 3 points.", "Between 0.5 and 5 eV, a small sphere of it in water absorbs with its most prominent peak at 0.82 eV, where its cross-section for each volume is 42 μm² per μm³ and ε is −3.5 + 1.4i for the polarisation that absorbs most. The sphere's plasmon needs ε₁ near −3.5 and a small ε₂.", "From 1.02 eV to 1.26 eV the crystal is hyperbolic: ε₁ is negative for one polarisation and positive for another, and in both larger in size than ε₂. The loss matters least at 1.11 eV, where ε is 2.1 + 0.57i across c and −4.8 + 1.4i along c. Its lower end is set by the positive ε₁, and just beyond it ε is 0.65 + 0.76i across c. Its upper end is set by the negative ε₁, and just beyond it ε is −0.88 + 0.91i along c."]}, "run_times": {"this_property": ["r²SCAN+rVV10 single point with independent-particle optics (4 atoms, 722 k-points, 361-point k-mesh for the optics, 52 bands, k·p interpolation between the k-points): 44 s on 4 vCPUs (Intel Xeon)."]}}